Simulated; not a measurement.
{"formula": "Cs3Rb3MgF8", "space_group": "R-3m", "property": "relaxed structure and formation energy", "method": {"name": "r²SCAN", "program": "dft", "known_error": "On oxides and halides in our tests, it missed measured formation enthalpies by 0.07 eV per atom and volumes by 1% on average. Its competing phases and elements may have used any of our builds. Put on one zero, their energies agreed within 0.13 meV per atom in nine of ten, but about one magnetic run in fifty ended in another state."}, "notes": ["A learned potential took the relaxation's first steps, and DFT finished it. No distortion of lower symmetry was looked for, except any that an order of spins or orbitals brings, so the crystal may be unstable against one.", "The hull is built from a list of measured and predicted phases of these elements, in the same method. Most of those were relaxed by a learned potential and then loosely by DFT, which in a few left the potential's cell as it was.", "A label such as F1 counts that element's sites, in the structure's order.", "The formation energy is relative to bcc Cs, bcc Rb, hcp Mg and F₂ molecules.", "Our list of phases has no other structure of this formula, so none was compared.", "The gap of a halide in r²SCAN is typically 25 to 35% too narrow, by our tests."], "values": {"formation_energy_eV_per_atom": -3.038, "energy_above_hull_meV_per_atom": 59, "cohesive_energy_eV_per_atom": 3.91, "band_gap_eV": 5.21, "gap_is_direct": true, "least_direct_gap_eV": 5.21, "density_g_per_cm3": 3.87, "volume_Å3_per_atom": 23.75, "magnetic_order": "none", "dimensions_of_bonding": 3, "is_polar": false, "nearest_neighbours_Å": {"Mg–F": 2.06, "Rb–F": 2.74, "Cs–F": 2.9}, "neighbours": {"Cs": "6 F (2 at 2.90 and 4 at 2.97 Å)", "Rb": "6 F (2 at 2.74 and 4 at 2.86 Å)", "Mg": "6 F at 2.06 Å [MgF₆ octahedron]", "F1": "3 Rb at 2.74 Å and 3 Cs at 2.90 Å", "F2": "1 Mg at 2.06 Å, 2 Rb at 2.86 Å and 2 Cs at 2.97 Å"}, "shortest_distances_of_other_pairs_Å": {"Cs–Cs": 3.93, "Rb–Rb": 3.93, "Rb–Mg": 3.93}, "lowest_mixture_of_other_formulas": [{"formula": "Rb2MgF4", "space_group": "I4/mmm", "share_of_atoms": 0.467, "formation_energy_eV_per_atom": -3.368, "structure_is_from": "the Materials Project"}, {"formula": "CsF", "space_group": "Fm-3m", "share_of_atoms": 0.4, "formation_energy_eV_per_atom": -2.856, "structure_is_from": "the Materials Project"}, {"formula": "RbF", "space_group": "Fm-3m", "share_of_atoms": 0.133, "formation_energy_eV_per_atom": -2.87, "structure_is_from": "the Materials Project"}], "energy_above_that_mixture_meV_per_atom": 59}, "structure": {"cell": {"a": 7.857, "c": 19.992}, "sites": [["Cs", "9d", 0.5, 0, 0.5], ["Rb", "9e", 0.5, 0, 0], ["Mg", "3a", 0, 0, 0], ["F", "6c", 0, 0, 0.2568], ["F", "18h", 0.1244, 0.8756, 0.0586]], "relaxed_in": "r²SCAN", "before_relaxation": {"source": "a calculated one from the Alexandria database", "space_group": "R-3m", "cell": {"a": 7.992, "c": 20.164}, "sites": [["Cs", "9d", 0.5, 0, 0.5], ["Rb", "9e", 0.5, 0, 0], ["Mg", "3a", 0, 0, 0], ["F", "6c", 0, 0, 0.2565], ["F", "18h", 0.1244, 0.8756, 0.0591]]}}, "notes_on_the_results": {"notes": ["No moments survive from a start with parallel spins.", "The band gap is direct, at Γ."]}, "run_times": {"relaxation_and_ground_state": ["The learned potential PET-MAD, first guess at the structure, which DFT may not use (15 atoms): 11 s on 4 vCPUs (AMD EPYC).", "r²SCAN single point, 2 runs (15 atoms): 20 s (3×3×3 k-mesh, spin-polarised) and 32 s (5×5×5 k-mesh) on 4 vCPUs (Intel Xeon).", "r²SCAN relaxation (15 atoms, 3×3×3 k-mesh, 4 steps): 19 s on 4 vCPUs (Intel Xeon).", "r²SCAN single point with band energies, 2 runs (15 atoms, 3×3×3 k-mesh): 15 s (bands at 10 k-points) and 29 s (bands at 39 k-points) on 4 vCPUs (Intel Xeon).", "Together these used 8.4 vCPU-minutes."]}}